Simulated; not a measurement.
{"formula": "HgZnS2", "space_group": "Cm", "property": "piezoelectric response", "method": {"name": "r²SCAN, from the Berry phases and stresses of strained cells, the Born charges and the vibrations at Γ, at 0 K", "program": "dft", "known_error": "In our tests of r²SCAN on three crystals like wurtzite, d₃₃ was 2 to 20% from the measured one, and a soft crystal's coefficients, or those whose electrons' and atoms' parts largely cancel, can be much further off."}, "notes": ["The coefficients are the independent ones of one domain, in Voigt's notation, with x along a and y in the plane of a and b. e is for a held strain, and d for a free crystal.", "The values leave out spin–orbit coupling."], "caution": "The crystal's structure or ground state is in some doubt; see the notes after the results.", "structure": {"cell": {"a": 13.21, "b": 3.96, "c": 6.98, "beta": 99.4}, "sites": [["Hg", "2a", 0, 0, 0], ["Hg", "2a", 0.2428, 0, 0.7271], ["Zn", "2a", 0.4916, 0, 0.4785], ["Zn", "2a", 0.7483, 0, 0.2392], ["S", "2a", 0.1968, 0, 0.0686], ["S", "2a", 0.4386, 0, 0.7799], ["S", "2a", 0.6703, 0, 0.5165], ["S", "2a", 0.9279, 0, 0.317]], "relaxed_in": "r²SCAN", "starting_structure": "a calculated one from the Alexandria database"}, "values": {"largest_longitudinal_e_C_per_m2": 0.51, "largest_longitudinal_d_pC_per_N": 7.7, "largest_shear_d_pC_per_N": 14.4, "size_of_hydrostatic_d_pC_per_N": 0.5, "largest_longitudinal_g_mV_m_per_N": 58.2, "largest_thickness_coupling_k2_percent": 1.8, "largest_shear_thickness_coupling_k2_percent": 5.0, "largest_clamped_film_e31f_C_per_m2": 0.52, "largest_harvesting_figure_GPa": 2.3, "e_C_per_m2": {"e11": 0.47, "e12": -0.18, "e13": -0.28, "e15": 0.21, "e24": -0.4, "e26": -0.2, "e31": 0.07, "e32": -0.31, "e33": 0.19, "e35": -0.26}, "d_pC_per_N": {"d11": 7.0, "d12": -2.9, "d13": -3.9, "d15": 7.0, "d24": -12.1, "d26": -6.4, "d31": 1.2, "d32": -4.4, "d33": 2.7, "d35": -8.5}, "elastic_constants_GPa": {"C11": 112, "C12": 40.9, "C13": 51.5, "C22": 101, "C23": 55.5, "C33": 102, "C44": 29.2, "C55": 24.2, "C66": 16.8, "C15": 2.3, "C25": 7.1, "C35": -10.8, "C46": 7.5}}, "ground_state": {"method": "r²SCAN", "program": "dft", "energy_above_hull_meV_per_atom": 29, "magnetic_order": "none"}, "notes_on_the_results": {"notes": ["The longitudinal e is largest in size along (x, y, z) = (0.99, 0.00, 0.16), at +0.51 C/m². Of that, −0.90 comes from the electrons with the atoms held, and +1.41 from the atoms' shifts, to which the vibration at 216 cm⁻¹ (78% S and 18% Zn, by kinetic energy) gives +0.95.", "A plate's most nearly longitudinal thickness vibration has a coupling k² of up to 1.8%, with the plate's normal along (x, y, z) = (0.99, 0.00, 0.17). Along it, the static permittivity with the cell held is 14.3, and the stiffness against stretching is 112 GPa. A shear thickness vibration's k² is up to 5.0%, with the normal along (x, y, z) = (−0.90, 0.00, 0.43). Its motion is along (x, y, z) = (0.44, 0.00, 0.90), with an e of 0.47 C/m² in size and a stiffness at zero field of 32.7 GPa. The static permittivity along that normal is 14.6.", "In a film that its substrate holds in the plane, the transverse coefficient e₃₁,f, which is the charge on its faces for a stretch in the plane, is up to 0.52 C/m² in size, with the film's normal along (x, y, z) = (−0.48, 0.00, 0.88). With that normal, e₃₁,f is −0.52 C/m² for a stretch along (x, y, z) = (0.88, 0.00, 0.48), against −0.38 for one across that. Of the −0.52, +0.82 comes from the electrons with the atoms held, and −1.34 from the atoms' shifts. The harvesting figure e₃₁,f²/ε is up to 2.3 GPa, with the normal along (x, y, z) = (−0.47, 0.00, 0.88), where the film's relative permittivity is 13.8.", "In size, the largest longitudinal d is 7.7 pC/N, along (x, y, z) = (0.98, 0.00, 0.17). The largest voltage coefficient g of a plate with electrodes on its faces, which is d over the free crystal's permittivity, both along its normal, is 58.2 mV m/N, along (x, y, z) = (0.98, 0.00, 0.20). The largest shear coefficient of any cut is 14.4 pC/N in size, with the field along (x, y, z) = (−0.91, 0.00, 0.41), and the shear in a plane that contains the field. The hydrostatic coefficient, which is the polarisation that an equal pressure on all sides gives, is 0.5 pC/N in size.", "The remaining notes are on the crystal's structure and ground state.", "Without spin–orbit coupling, a narrow gap in r²SCAN of a compound of Sb, Te, Hg or Tl can be too wide as well as too narrow."]}, "run_times": {"this_property": ["r²SCAN DFPT Γ-point phonons, permittivity and Born charges with their ground state (8 atoms, 128 k-points, further k-points of its own for the field's response): 67 s on 16 vCPUs (AMD EPYC).", "r²SCAN single point with Berry-phase polarisation, 9 runs (8 atoms, 1,008 k-points): 55 s to 2.4 min each on 16 vCPUs (AMD EPYC), summing to 12 min.", "Together these used 3.5 vCPU-hours."]}}